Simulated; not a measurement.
{"formula": "La8Ir3PdAu4", "space_group": "R-3m", "property": "optical response and colour of a metal", "method": {"name": "r²SCAN", "program": "dft", "known_error": "In our tests on 21 metals, its reflectance near 633 nm missed the measured one by 4 percentage points in the median, but by 19 to 28 in copper, TiN and AuAl₂, and in an earlier test by 38 in VN."}, "notes": ["The spectrum is that of independent particles, without local fields or spin–orbit coupling. The free electrons' damping isn't calculated, but taken as 0.1 eV. The transitions between bands are smeared by 0.1 eV, and their lifetimes, which would smooth peaks and dips, are left out.", "A reflectance is a flat surface's at normal incidence, and the colour is that of its mirror reflection in daylight. They and ε are means over polarisations. The film is free-standing and has that mean ε, and the sunlight is AM1.5G. The sphere is far smaller than the wavelength, and a value for a range is a mean over photon energy. The dip is the lowest clear local minimum from 390 to 750 nm, and its place is only rough.", "r²SCAN puts the filled d bands of Au too high, so any transitions from them begin too low, in a true metal by some tenths of an eV. r²SCAN misplaces the f levels of La, so the transitions from or to them are unreliable.", "The lowest plasmon is taken as the first energy at which ε₁ rises through zero with an ε₂ under 2, or under 5 if that zero is sharp. The strongest peak of energy loss can lie far higher. Over 8 eV ε₁ often grazes zero, so the plasmon can be many eV wide, and another zero could have counted. Its energy hasn't been tested against measurement."], "values": {"unscreened_plasma_energy_of_free_electrons_eV": 3.44, "least_unscreened_plasma_energy_over_polarisations_eV": 3.25, "polarisation_of_plasmon_and_onset": "along c", "lowest_plasmon_eV": 11.17, "interband_onset_eV": null, "reflectance_percent": {"450 nm": 34, "550 nm": 49, "633 nm": 71, "650 nm": 71}, "permittivity_at_633_nm": {"ε1": -14, "ε2": 15}, "dip_in_reflectance": {"wavelength_nm": 480, "reflectance_percent": 33}, "interband_ε2": {"0.5 eV": 47, "0.75 eV": 19, "1 eV": 20, "1.25 eV": 28, "1.5 eV": 32, "2 eV": 12, "3 eV": 13, "5 eV": 7.2}, "plasmonic_quality_−ε1/ε2_at_633_nm": 0.91, "colour_CIELAB": {"L*": 77, "a*": 15, "b*": 19, "C*": 24}, "sunlight_absorbed_by_an_opaque_piece_percent": 43, "daylight_through_a_10_nm_film_percent": 44, "width_of_hyperbolic_range_eV": 0.0, "absorption_of_a_small_sphere_in_water_um2_per_um3": {"400 to 700 nm": 20, "700 to 1350 nm": 4.6}, "mean_interband_ε2_from_800_to_2500_nm": 26}, "structure": {"cell": {"a": 8.502, "c": 21.585}, "sites": [["La", "6c", 0, 0, 0.24], ["La", "18h", 0.1621, 0.8379, 0.0925], ["Ir", "9d", 0.5, 0, 0.5], ["Pd", "3b", 0, 0, 0.5], ["Au", "3a", 0, 0, 0], ["Au", "9e", 0.5, 0, 0]], "relaxed_in": "r²SCAN", "starting_structure": "a calculated one from the Alexandria database"}, "ground_state": {"method": "r²SCAN", "program": "dft", "energy_above_hull_meV_per_atom": 39, "magnetic_order": "none"}, "notes_on_the_results": {"notes": ["The free electrons' plasma energy is 3.44 eV (3.2 across c and 3.8 along c). The plasmon is given for light polarised along c, where the crystal conducts best. That polarisation's ε₁ first rises through zero at 0.85 eV, but with an ε₂ of 17 that is too damped to count as a plasmon. The lowest zero that is sharp, or has little loss, is the plasmon at 11.17 eV.", "Up to 8 eV, the mean ε₂ of the transitions between bands has local peaks of 32 at 1.5 eV and 16 at 3.2 eV. For light polarised along c, the ε₂ of the transitions between bands is already over 1 at 0.3 eV, the lowest energy that is looked at, so no onset is given. A clear window, in which it stays under 1 just above the plasmon, is looked for only where the plasmon lies under 5 eV.", "Between 0.5 and 5 eV, a small sphere of it in water absorbs with its most prominent peak at 2.28 eV, where its cross-section for each volume is 34 μm² per μm³ and ε is −3.6 + 6.8i for the polarisation that absorbs most. By 5 eV that cross-section has risen further, to 72. The sphere's plasmon needs ε₁ near −3.5 and a small ε₂.", "From 3.26 eV to 3.41 eV, ε₁ is negative for one polarisation and positive for another, and that is the widest of several such stretches. But to count as hyperbolic it has to be larger in size than ε₂ in both, and no such range is 0.05 eV wide. Within that stretch it comes nearest at 3.34 eV, where ε is −1.3 + 15i across c and 1.2 + 15i along c."]}, "run_times": {"this_property": ["r²SCAN single point with independent-particle optics (16 atoms, 5×5×5 k-mesh, 358 bands, k·p interpolation between the k-points): 9.2 min on 4 vCPUs (Intel Xeon)."]}}